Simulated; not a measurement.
{"formula": "Hf2N2Se", "space_group": "P-3m1", "property": "phonon spectrum", "method": {"name": "harmonic phonons by finite displacements in r²SCAN", "program": "The DFT code for the forces and phonopy 4.13 for the interpolation, with our own scripts for the force constants and sums", "known_error": "In our tests of r²SCAN on insulators without moments, the highest optical frequency at Γ, without any longitudinal shift, was typically 1.3% from the measured one (91 crystals) and the entropy at 298 K 1.2% (62), with nine in ten within about 6 and 4%, but one soft polar mode was 30% too low."}, "notes": ["The force constants are from frozen waves at 4 distinct wavevectors, on a superlattice that is at least 7 Å across.", "The LO–TO splitting is from Born charges and ε∞ found by perturbation theory with r²SCAN.", "The optical frequencies at Γ are without the shift of the longitudinal modes.", "On a superlattice under 10 Å across the displacements may be off by 5% or more, since it has few of the long waves on which they rest.", "The sums over the modes are given whether or not the crystal survives to each temperature, and leave out anharmonicity and thermal expansion.", "An instability between the calculated wavevectors could be missed, as could a weak one to a uniform strain.", "The Debye temperature is that of a Debye spectrum with the same mean frequency, and can lie far from the usual one, which rests on the sound waves.", "The dispersion's lines are in the reciprocal axes of the conventional cell, and run from Γ up to the wave that doubles the primitive cell. A point with * is interpolated, which is least sure for the lowest branches, and can make a real mode imaginary. At ζ = 0 the longitudinal modes have their shift for that direction. On a superlattice under 10 Å across, a low mode with * can be off by half or more, as one was in our test of HfVGe.", "The values leave out spin–orbit coupling."], "caution": "The crystal's structure or ground state is in some doubt; see the notes after the results.", "values": {"has_imaginary_modes": false, "highest_frequency_cm-1": 710, "optical_frequencies_at_gamma_cm-1": [114, 114, 121, 121, 155, 201, 502, 502, 519, 596, 599, 599], "highest_longitudinal_frequency_at_gamma_cm-1": 661, "frequencies_at_zone_boundary_cm-1": {"A": [57, 57, 93, 93, 105, 127, 127, 150, 237, 513, 513, 593, 593, 597, 645], "L": [93, 100, 126, 133, 146, 157, 171, 203, 230, 423, 448, 500, 597, 671, 693], "M": [102, 125, 125, 125, 147, 151, 172, 205, 216, 422, 464, 481, 597, 651, 710]}, "dispersion_cm-1": {"(ζ, 0, 0)": {"ζ = 0": [0, 0, 0, 114, 121, 121, 135, 155, 201, 502, 519, 596, 599, 599, 661], "ζ = 1/8*": [37, 39, 71, 116, 125, 137, 145, 156, 196, 491, 498, 571, 599, 618, 677], "ζ = 1/4*": [72, 74, 120, 126, 134, 153, 157, 177, 187, 464, 472, 529, 598, 640, 696], "ζ = 3/8*": [94, 103, 124, 141, 143, 152, 165, 198, 205, 435, 463, 496, 597, 649, 707], "ζ = 1/2": [102, 125, 125, 125, 147, 151, 172, 205, 216, 422, 464, 481, 597, 651, 710]}, "(ζ, ζ, 0)": {"ζ = 0": [0, 0, 0, 114, 121, 121, 135, 155, 201, 502, 519, 596, 599, 599, 661], "ζ = 1/6*": [79, 89, 128, 130, 144, 157, 160, 178, 186, 461, 472, 510, 595, 655, 690], "ζ = 1/4*": [108, 112, 128, 143, 161, 163, 172, 194, 199, 443, 467, 477, 611, 656, 681], "ζ = 1/3*": [118, 118, 122, 158, 158, 168, 192, 192, 193, 446, 446, 486, 641, 641, 662], "ζ = 1/2": [102, 125, 125, 125, 147, 151, 172, 205, 216, 422, 464, 481, 597, 651, 710]}, "(0, 0, ζ)": {"ζ = 0": [0, 0, 0, 114, 114, 121, 121, 201, 224, 502, 502, 596, 599, 599, 644], "ζ = 1/8*": [19, 19, 33, 111, 111, 123, 123, 194, 227, 504, 504, 596, 598, 598, 644], "ζ = 1/4*": [37, 37, 64, 104, 104, 125, 125, 179, 232, 508, 508, 596, 596, 596, 644], "ζ = 3/8*": [51, 51, 91, 97, 97, 126, 126, 161, 236, 511, 511, 594, 594, 597, 645], "ζ = 1/2": [57, 57, 93, 93, 105, 127, 127, 150, 237, 513, 513, 593, 593, 597, 645]}}, "density_of_states": {"bin_width_cm-1": 40, "percent_of_modes": [0, 3, 13, 24, 14, 5, 0, 0, 0, 0, 2, 9, 8, 1, 4, 4, 8, 4]}, "mean_frequency_cm-1": 310, "mean_frequency_by_element_cm-1": {"Hf": 151, "N": 551, "Se": 148}, "debye_temperature_of_the_mean_frequency_K": 596, "widest_gap_cm-1": 185, "branch_groups": [{"branches": 9, "range_cm-1": [0, 237], "kinetic_energy_percent": {"Hf": 65, "Se": 33}}, {"branches": 6, "range_cm-1": [422, 710], "kinetic_energy_percent": {"N": 97}}], "zero_point_energy_meV_per_atom": 57.7, "vibrational_free_energy_meV_per_atom": {"50 K": 57, "100 K": 55, "200 K": 42, "298 K": 21, "600 K": -81, "1000 K": -272}, "vibrational_entropy_J_per_K_mol_atoms": {"50 K": 1.9, "100 K": 7.4, "200 K": 16.9, "298 K": 24.2, "600 K": 39.6, "1000 K": 51.8}, "isochoric_heat_capacity_J_per_K_mol_atoms": {"50 K": 4.8, "100 K": 10.9, "200 K": 16.7, "298 K": 20.0, "600 K": 23.4, "1000 K": 24.3}, "isochoric_specific_heat_at_298_K_J_per_g_K": 0.215, "mean_on_site_force_constant_N_per_m": {"Hf": 296, "N": 261, "Se": 109}, "rms_displacement_along_one_axis_at_298_K_Å": {"Hf": 0.056, "N": 0.065, "Se": 0.072}, "rms_displacement_along_one_axis_at_0_K_Å": {"Hf": 0.027, "N": 0.049, "Se": 0.039}, "rms_displacement_by_axis_at_298_K_Å": {"Hf": {"c": 0.058, "perpendicular to c": 0.055}, "N": {"c": 0.064, "perpendicular to c": 0.065}, "Se": {"c": 0.068, "perpendicular to c": 0.075}}}, "structure": {"cell": {"a": 3.611, "c": 6.631}, "sites": [["Hf", "2d", "1/3", "2/3", 0.3049], ["N", "2d", "1/3", "2/3", 0.6308], ["Se", "1a", 0, 0, 0]], "relaxed_in": "r²SCAN", "starting_structure": "a calculated one from the Materials Project"}, "ground_state": {"method": "r²SCAN", "program": "dft", "energy_above_hull_meV_per_atom": 14, "magnetic_order": "none"}, "notes_on_the_results": {"notes": ["The zone's boundary is listed only where a wave doubles the cell. The softest mode there has 94% of its kinetic energy on Hf, and moves the atoms mostly perpendicular to c.", "The remaining notes are on the crystal's structure and ground state.", "The crystal lies 14 meV per atom above another structure of this formula, one built by analogy with a form of Zr₂N₂Se, in space group P6_3/mmc.", "At its size, the gap in r²SCAN is typically 20 to 40% too narrow, by our tests, and can be under half the real one."]}, "run_times": {"this_property": ["r²SCAN single point, 7 runs (5 atoms, 864 k-points): 49 s to 2.6 min each on 4 vCPUs (Intel Xeon), summing to 13 min.", "r²SCAN single point, 15 runs (10 atoms, 432 k-points): 20 to 42 s each on 16 vCPUs (Intel Xeon), summing to 8.6 min.", "r²SCAN DFPT permittivity and Born charges with their ground state (5 atoms, 243 k-points, further k-points of its own for the field's response): 59 s on 4 vCPUs (Intel Xeon).", "phonopy, phonon spectrum and thermal properties from given force constants (5 atoms): 2 s on 4 vCPUs (AMD EPYC).", "phonopy, phonon density of states from given force constants (5 atoms): 2 s on 4 vCPUs (AMD EPYC).", "phonopy, phonon dispersion from given force constants (5 atoms): 2 s on 4 vCPUs (AMD EPYC).", "Together these used 3.2 vCPU-hours."]}}